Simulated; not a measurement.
{"formula": "Y4Rh3Zn", "space_group": "Pmmm", "property": "surface energy and work function", "of": {"face": "(0 1 0)", "terminations": ["Y2Rh2, with Y2RhZn at 2.44 Å beneath it as cut", "Y2RhZn, with Y2Rh2 at 2.44 Å beneath it as cut"]}, "method": {"name": "r²SCAN on a slab", "program": "dft", "known_error": "In our r²SCAN tests, work functions were 0.2 eV too low on average and up to 0.7 (37 faces of 16 crystals), and five elements' mean surface energies within 21% of measurement; compounds' are untested."}, "notes": ["The surface stress is rough: in our test on one face of a metal, it went from 0.8 to 1.9 N/m with the mesh and the thickness.", "The slab's two sides differ, so its energy and stress are their means, and any pair of numbers is in the order of the terminations.", "The slab is bare and stoichiometric. A learned potential (PET-OMat) chose its cut and starting positions, from which r²SCAN relaxed it, with its middle held. A reconstruction may have been missed, and no other thickness was tried."], "structure": {"cell": {"a": 3.454, "b": 4.879, "c": 9.734}, "sites": [["Y", "1a", 0, 0, 0], ["Y", "1c", 0, 0, 0.5], ["Y", "2r", 0, 0.5, 0.2427], ["Rh", "1f", 0.5, 0.5, 0], ["Rh", "2s", 0.5, 0, 0.2486], ["Zn", "1h", 0.5, 0.5, 0.5]], "relaxed_in": "r²SCAN", "starting_structure": "a guess, made by putting other elements into another crystal's structure, and relaxing or resizing it with learned potentials", "slab": {"atoms": 24, "thickness_A": 14.6, "surface_cell": {"a": 3.45, "b": 9.73, "gamma": 90.0}}}, "values": {"mean_surface_energy_J_per_m2": 1.25, "work_function_eV": [3.19, 3.31], "mean_tensile_surface_stress_averaged_over_directions_N_per_m": 1.5, "outer_atoms_move_out_from_slab_middle_A": [{"Y": {"least": -0.05, "greatest": 0.26}, "Rh": -0.32}, {"Y": 0.04, "Rh": -0.31, "Zn": 0.04}]}, "ground_state": {"method": "r²SCAN", "program": "dft", "energy_above_hull_meV_per_atom": 18, "magnetic_order": "none"}, "notes_on_the_results": {"notes": ["The cut breaks 17.8 Y–Rh (2.99 Å), 11.9 Y–Y (3.40 to 3.50 Å), 5.9 Rh–Rh (3.44 Å), 5.9 Rh–Zn (3.46 Å) and 5.9 Y–Zn (2.99 Å) bonds per nm², for the two new faces together."]}, "run_times": {"this_property": ["The learned potential PET-OMat, first guess at the structure, which DFT may not use (8 atoms): 10 s on 4 vCPUs (AMD EPYC).", "The learned potential PET-OMat, screening and relaxations of candidate slabs, 3 runs (at most 112 atoms): from 27 s (1 face) to 3.1 min (12 faces) on 16 vCPUs, summing to 4.4 min.", "r²SCAN relaxation in a fixed cell, 6 runs (cell with vacuum): from 18 s (16 atoms, 88 k-points, 4 steps) to 3.7 min (48 atoms, 24 k-points, 5 steps) on 16 vCPUs, summing to 9.2 min.", "r²SCAN single point, 10 runs: from 13 s (8 atoms, 1,344 k-points) to 3.9 min (48 atoms, 40 k-points, cell with vacuum) on 16 vCPUs, summing to 8.9 min.", "Together these used 6.0 vCPU-hours.", "These runs were for 6 cuts of its faces together."]}}